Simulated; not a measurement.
{"formula": "Cs2UB2O7", "space_group": "C2/c", "property": "orbital make-up of the electronic states", "method": {"name": "r²SCAN, with Löwdin's projections of the states", "program": "our DFT code", "known_error": "In our tests on 61 crystals, our DFT code and VASP agreed within 0.05 eV on a centre and 1 point on a share nine times in ten, but another choice of orbitals often changes a share by 10 to 60% of itself, and typically moves a centre by 0.1 eV, or by 0.3 for an early metal's d and 0.7 for a metal's p."}, "notes": ["Our DFT code projects the states on free atoms' orbitals, made orthogonal by Löwdin's method, and our own script averages over energy, so counts and shares are approximate.", "A shell's centre is the mean energy of the middle 80% of its filled states, over all its element's atoms, and its marks are the means around their 10% and 90% points. Its count includes its share of the bonds, so a formally empty shell has one too.", "What a shell has below the lowest energy that is counted, as in the 2s bands of N, O and F, is left out, so its count can be short.", "Energies are from the valence-band top, and states are counted down to −12 eV, or −17 for Cs 5p. A shell may have gaps between its marks, so its centre is a mean and needn't be a level. Weight in a distant band can pull a mark far out, and the centre too.", "In reality the 5f states of U are much changed by spin–orbit coupling and by correlation, which are left out, so their figures are only a rough guide.", "The shares of the highest filled and the lowest empty state are means over any states that are degenerate with them. Those within 0.3 eV can differ, since a flatter band nearby can outweigh that state.", "The rest of the states lies in shells that aren't named, such as most elements' outer s, or in no orbital, as between the atoms. Most metals' empty p shells aren't projected on, so their neighbours' counts and shares take in part of that weight.", "The empty d shell of Cs isn't projected on, so the other atoms' shares take in part of that weight.", "The d shell of U is wide enough to take in part of the neighbours' states, so its weight in the filled states can be too high.", "These states are calculated without spin–orbit coupling, which would split Cs 5p.", "The remaining notes are on the crystal's structure and ground state.", "Where empty 5f levels set the gap, that in r²SCAN can be far narrower than a hybrid functional's, and we haven't tested it against measurement.", "With spin–orbit coupling a gap in r²SCAN is usually too narrow, so it needn't be nearer the real one than the gap without."], "values": {"filled_shells": {"Cs 5p": {"electrons_per_atom": 5.9, "centre_eV": -6.37, "lower_mark_eV": -6.6, "upper_mark_eV": -5.2}, "U 6d": {"electrons_per_atom": 1.7, "centre_eV": -3.37, "lower_mark_eV": -5.9, "upper_mark_eV": -1.6}, "U 5f": {"electrons_per_atom": 2.5, "centre_eV": -1.68, "lower_mark_eV": -3.6, "upper_mark_eV": -0.4}, "B 2p": {"electrons_per_atom": 1.1, "centre_eV": -4.31, "lower_mark_eV": -7.4, "upper_mark_eV": -2.2}, "O 2p": {"electrons_per_atom": 4.7, "centre_eV": -2.36, "lower_mark_eV": -5.6, "upper_mark_eV": -0.5}}, "shares_within_0.3_eV_of_the_valence_band_top_percent": {"O 2p": 86, "U 5f": 8, "U 6d": 1, "the rest": 5}, "shares_within_0.3_eV_of_the_conduction_band_bottom_percent": {"U 5f": 98, "O 2p": 1, "B 2p": 1, "the rest": 1}, "shares_of_the_highest_filled_state_percent": {"O 2p": 91, "U 5f": 4, "the rest": 4}, "shares_of_the_lowest_empty_state_percent": {"U 5f": 99}}, "structure": {"cell": {"a": 13.263, "b": 5.338, "c": 13.371, "beta": 117.17}, "sites": [["Cs", "8f", 0.1023, 0.2199, 0.6504], ["U", "4c", 0.25, 0.25, 0], ["B", "8f", 0.0863, 0.2574, 0.3524], ["O", "4e", 0, 0.1708, 0.25], ["O", "8f", 0.1183, 0.4992, 0.8681], ["O", "8f", 0.1336, 0.0766, 0.4329], ["O", "8f", 0.1896, 0.3034, 0.0982]], "relaxed_in": "r²SCAN", "starting_structure": "a calculated one from the Open Quantum Materials Database"}, "ground_state": {"method": "r²SCAN", "program": "our DFT code", "energy_above_hull_meV_per_atom": 0, "magnetic_order": "none"}, "notes_on_the_results": {"notes": ["The highest energy at which Cs 5p holds most of the states is −6.14 eV, and the next band begins 0.45 eV above that."]}, "run_times": {"this_property": ["Our DFT code, r²SCAN single point with density of states (24 atoms, 5×5×5 k-mesh, 12×12×12 k-mesh for the density of states): 3.2 min on 16 vCPUs (Intel Xeon)."]}}